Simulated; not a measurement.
{"material": "GaSe-type GaInS₂ (S–In–Ga–S from the bottom) on SnS₂, antiparallel", "series": ["One layer on SnS₂, antiparallel, on a common lattice: the upper layer changes", "GaSe-type GaInS₂ (S–In–Ga–S from the bottom) on one layer, antiparallel, on a common lattice: the lower layer changes"], "method": "Plane-wave PAW DFT in VASP, with static nuclei and a dipole correction, for a free-standing stack. It's relaxed in r²SCAN+rVV10 at 480 eV and 12×12 k-points, and again in each of rev-vdW-DF2, optB86b-vdW and LDA, on that method's own lattice. The layers are strained to one lattice, at which their tensions cancel, so there is no moiré. HSE06-D3(BJ) gives single points on the r²SCAN+rVV10 structures, at 350 eV and 9×9 k-points. Levels are generalised Kohn–Sham ones, on the mesh and the lines of symmetry, or for HSE06 on its mesh and at the main method's edges and valleys. Spin–orbit coupling is left out unless it's named, and starts with spin were tried in r²SCAN+rVV10. Each layer's type of structure is assumed, and it may never have been made in that form. The whole upper layer is shifted along the cell's long diagonal, and at each shift only its mean place in the plane is held. Each stacking keeps its symmetry, which in the hollows is threefold. Barriers and stresses are read from a Fourier series through those energies and slopes. Real bilayers switch by moving their walls, so the barrier gives no coercive field. The FFT grids are set by hand, so that compared runs share them, and VASP warns wherever one is under its accurate size.", "definitions": "In the eclipsed stacking the facing anions lie over each other, and the hollow ones are a third and two thirds of the cell's long diagonal from it. A stacking's letters are its planes' sites from the bottom, with capitals for the anions and a space between layers. Two layers are parallel if the sites run the same way from the first plane of each to its second. The binding energy is against the layers alone on the same lattice, per area of one interface, and a spacing is between the facing planes of atoms. The potential's step is the electrostatic potential in the vacuum above less that below, and so is positive where the dipole points up. An electron's vacuum level is that much higher below than above. The polarisation is the dipole per area, which is ε₀ times the step. The moved electrons are those that cross the middle of a gap as the layers are put together.", "known_errors": ["Against measurements, r²SCAN+rVV10's mean absolute error, as a share of their mean, is 16% for the steps of BN's and four dichalcogenides' parallel stacks of 2 to 6 layers (chiefly Wang et al., arXiv:2108.07659, and Cao et al., arXiv:2407.20303; 14 values, mostly too low; 18% in changes between like cases, with 13 of 16 the right way; mark met); 2.8% for a BN bilayer's steps up to 1.7 GPa (arXiv:2609.30491; 5 values, mostly too high; 13% in changes between like cases, with 10 of 10 the right way; mark met); 6% for the splittings at K between the layers of WSe₂ (2 values; 36% in changes between like cases, with 1 of 1 the right way; mark met); 7% for bilayers' shear modes (10 values, mostly too low; 29% in changes between like cases, with 4 of 4 the right way; mark met); 6% for their breathing modes (7 values, mostly too low; 48% in changes between like cases, with 5 of 5 the right way; mark met); 51% for a shear wall's width in WS₂ (Weston et al., arXiv:1911.12664, who don't define it; 1 value, too high; mark missed); 0.3% for hexagonal layers' lattice constants, against their bulk crystals' (11 values, mostly too high; 2.2% in changes between like cases, with 53 of 53 the right way; mark met); 1.6% for the distances between layers' middles, against their bulk crystals' (13 values, mostly too high; 3.4% in changes between like cases, with 67 of 67 the right way; mark met). The marks are our own, and were set beforehand.", "Barriers and binding energies weren't checked against measurements. In an early sample of these bilayers, the bridge's energy differs from the RPA's by 6% (40 cases, and 30% at worst) in r²SCAN+rVV10, and by 77% (40 cases, mostly above, and 124% at worst) in HSE06-D3(BJ). Neither the RPA nor HSE06-D3(BJ) has its own spacings, on which that energy depends steeply.", "The LDA has no long-range dispersion. Its binding energies in an early sample of bilayers differ from r²SCAN+rVV10's by 34% (144 cases, mostly below, and 50% at worst).", "In an early sample, Quantum ESPRESSO differs from VASP by 7% (47 cases, mostly below, and at worst −9.9 against +1.9 mV) in the step, and 11% (56 cases, mostly below, and 18% at worst) in the bridge's energy. Each such percentage is the sum of the differences' sizes over the sum of the values'. A later case can differ by more than the sample's worst.", "A Janus layer's own step differs between the codes through Quantum ESPRESSO's potentials, which were made for PBE. In one MoSSe layer its step is 11% under VASP's with PseudoDojo's and 5% over with SG15's, while harder potentials move VASP's by under 2%.", "Band edges and gaps weren't checked against measurements. These methods' gaps, HSE06's included, are usually under a free layer's quasiparticle gap."], "layers_from_the_bottom": [{"layer": "SnS₂", "structure": "octahedral (T)", "r²SCAN+rVV10": {"own_lattice_constant_A": 3.655, "strain_percent": 0.74, "size_of_its_own_step_V": 0.0}}, {"layer": "GaSe-type GaInS₂ (S–In–Ga–S from the bottom)", "structure": "of GaSe's type", "r²SCAN+rVV10": {"own_lattice_constant_A": 3.709, "strain_percent": -0.74, "size_of_its_own_step_V": 0.437}}], "symmetry": "The two hollow stackings aren't related by symmetry, so they can differ in energy, and their dipoles needn't be opposite.", "lattice_constant_A": {"r²SCAN+rVV10": 3.682, "rev-vdW-DF2": 3.705, "optB86b-vdW": 3.696, "LDA": 3.64}, "binding_energy_in_the_lower_hollow_meV_per_A2": {"r²SCAN+rVV10": 15.41, "LDA": 9.99}, "stackings": {"first hollow": {"sites": "AbC AccA", "spacing_A": {"r²SCAN+rVV10": 3.074, "rev-vdW-DF2": 2.979, "optB86b-vdW": 2.985, "LDA": 2.839}, "potential's_step_mV": {"r²SCAN+rVV10": 448.9, "rev-vdW-DF2": 412.6, "optB86b-vdW": 419.3, "LDA": 456.2, "HSE06-D3(BJ)": 460.4}, "upward_force_left_on_the_upper_layer_eV_per_A_per_cell": {"HSE06-D3(BJ)": -0.08}, "electrons_moved_up_1e12_per_cm2": {"r²SCAN+rVV10": [-0.81]}, "shear_mode_of_rigid_layers_per_cm": {"r²SCAN+rVV10": 16.8, "rev-vdW-DF2": 17.3, "optB86b-vdW": 17.3, "LDA": 18.8}, "breathing_mode_of_rigid_layers_per_cm": {"r²SCAN+rVV10": 30.3, "rev-vdW-DF2": 30.6, "optB86b-vdW": 30.7, "LDA": 32.0}, "gap_eV": {"r²SCAN+rVV10": 1.555, "rev-vdW-DF2": 1.163, "rev-vdW-DF2 with spin–orbit coupling": 1.158, "optB86b-vdW": 1.206, "LDA": 1.159, "HSE06": 2.081}, "valence_and_conduction_edges_against_the_vacuum_above_eV": {"r²SCAN+rVV10": [-6.324, -4.769], "rev-vdW-DF2": [-6.254, -5.091], "rev-vdW-DF2 with spin–orbit coupling": [-6.246, -5.088], "optB86b-vdW": [-6.224, -5.019], "LDA": [-6.152, -4.993], "HSE06": [-6.618, -4.538]}, "their_places": {"r²SCAN+rVV10": ["0.28 of the way from Γ to K, with 15% and 85% on the layers from the bottom", "M, with 97% and 3% on the layers from the bottom"], "rev-vdW-DF2 with spin–orbit coupling": ["0.28 of the way from Γ to K, with 20% and 80% on the layers from the bottom", "M, with 96% and 4% on the layers from the bottom"], "HSE06": ["0.28 of the way from Γ to K, with 14% and 86% on the layers from the bottom", "M, with 97% and 3% on the layers from the bottom"]}}, "second hollow": {"sites": "AbC BaaB", "energy_over_the_first_hollow_meV_per_cell": {"r²SCAN+rVV10": 6.3, "optB86b-vdW": 7.24, "LDA": 11.28, "HSE06-D3(BJ)": 7.15}, "spacing_A": {"r²SCAN+rVV10": 3.1, "rev-vdW-DF2": 3.004, "optB86b-vdW": 3.012, "LDA": 2.874}, "potential's_step_mV": {"r²SCAN+rVV10": 426.2, "rev-vdW-DF2": 364.8, "optB86b-vdW": 375.2, "LDA": 391.7, "HSE06-D3(BJ)": 444.9}, "upward_force_left_on_the_upper_layer_eV_per_A_per_cell": {"HSE06-D3(BJ)": -0.077}, "electrons_moved_up_1e12_per_cm2": {"r²SCAN+rVV10": [0.17]}, "shear_mode_of_rigid_layers_per_cm": {"r²SCAN+rVV10": 15.5, "rev-vdW-DF2": 16.0, "optB86b-vdW": 15.9, "LDA": 16.7}, "breathing_mode_of_rigid_layers_per_cm": {"r²SCAN+rVV10": 29.3, "rev-vdW-DF2": 29.6, "optB86b-vdW": 29.7, "LDA": 29.8}, "gap_eV": {"r²SCAN+rVV10": 1.51, "rev-vdW-DF2": 1.094, "rev-vdW-DF2 with spin–orbit coupling": 1.089, "optB86b-vdW": 1.143, "LDA": 1.073, "HSE06": 2.048}, "valence_and_conduction_edges_against_the_vacuum_above_eV": {"r²SCAN+rVV10": [-6.333, -4.824], "rev-vdW-DF2": [-6.269, -5.175], "rev-vdW-DF2 with spin–orbit coupling": [-6.262, -5.173], "optB86b-vdW": [-6.24, -5.097], "LDA": [-6.178, -5.105], "HSE06": [-6.627, -4.579]}, "their_places": {"r²SCAN+rVV10": ["0.28 of the way from Γ to K, with 14% and 86% on the layers from the bottom", "M, with 98% and 2% on the layers from the bottom"], "rev-vdW-DF2 with spin–orbit coupling": ["0.28 of the way from Γ to K, with 18% and 82% on the layers from the bottom", "M, with 98% and 2% on the layers from the bottom"], "HSE06": ["0.28 of the way from Γ to K, with 14% and 86% on the layers from the bottom", "M, with 98% and 2% on the layers from the bottom"]}}, "bridge": {"sites": "midway between the hollows", "energy_over_the_first_hollow_meV_per_cell": {"r²SCAN+rVV10": 17.5, "LDA": 21.18, "HSE06-D3(BJ)": 24.9}, "spacing_A": {"r²SCAN+rVV10": 3.202, "LDA": 2.996}, "potential's_step_mV": {"r²SCAN+rVV10": 431.0, "LDA": 413.9, "HSE06-D3(BJ)": 447.3}, "upward_force_left_on_the_upper_layer_eV_per_A_per_cell": {"HSE06-D3(BJ)": -0.076}}, "eclipsed": {"sites": "AbC CbbC", "energy_over_the_first_hollow_meV_per_cell": {"r²SCAN+rVV10": 71.16, "optB86b-vdW": 76.42, "LDA": 66.82, "HSE06-D3(BJ)": 107.06}, "spacing_A": {"r²SCAN+rVV10": 3.743, "rev-vdW-DF2": 3.652, "optB86b-vdW": 3.645, "LDA": 3.599}, "potential's_step_mV": {"r²SCAN+rVV10": 414.3, "rev-vdW-DF2": 354.9, "optB86b-vdW": 364.0, "LDA": 384.7, "HSE06-D3(BJ)": 434.8}, "upward_force_left_on_the_upper_layer_eV_per_A_per_cell": {"HSE06-D3(BJ)": -0.067}}}, "sliding_between_the_hollows": {"change_in_the_step_from_the_first_to_the_second_mV": {"r²SCAN+rVV10": -22.7, "rev-vdW-DF2": -47.7, "optB86b-vdW": -44.1, "LDA": -64.6, "HSE06-D3(BJ)": -15.4}, "half_the_change_in_polarisation_pC_per_m": {"r²SCAN+rVV10": 0.101, "rev-vdW-DF2": 0.211, "optB86b-vdW": 0.195, "LDA": 0.286, "HSE06-D3(BJ)": 0.068}, "methods_agree_on_that_change's_sign": "yes", "methods_agree_on_the_lower_hollow": "yes", "barrier_from_the_lower_hollow_meV_per_cell": {"r²SCAN+rVV10": 17.7, "LDA": 21.85}, "barrier_from_the_lower_hollow_meV_per_A2": {"r²SCAN+rVV10": 1.507, "LDA": 1.904}, "barrier_from_the_higher_hollow_meV_per_cell": {"r²SCAN+rVV10": 11.39, "LDA": 10.57}, "largest_shear_stress_out_of_the_lower_hollow_MPa": {"r²SCAN+rVV10": 322.0, "optB86b-vdW": 353.0, "LDA": 402.0}}, "r²SCAN+rVV10_along_the_long_diagonal": {"shift_from_the_eclipsed_stacking_A": [0.0, 1.063, 2.126, 2.657, 3.189, 3.72, 4.252, 5.315], "energy_meV_per_cell": [71.16, 45.44, 0.0, 9.09, 17.5, 13.52, 6.3, 46.85], "spacing_A": [3.743, 3.458, 3.074, 3.139, 3.202, 3.166, 3.1, 3.47], "potential's_step_mV": [414.3, 421.4, 448.9, 441.0, 431.0, 427.3, 426.2, 419.1]}, "r²SCAN+rVV10_structure_in_the_first_hollow": {"cell_A": [[3.1888, -1.8411, 0.0], [3.1888, 1.8411, 0.0], [0.0, 0.0, 26.0]], "fractional_positions": {"S": "0.0000 0.0000 0.2893; 0.6667 0.6667 0.4015; 0.0000 0.0000 0.5197; 0.0000 0.0000 0.7095", "Sn": "0.3333 0.3333 0.3454", "In": "0.6667 0.6667 0.5690", "Ga": "0.6667 0.6667 0.6697"}}, "run_times": ["r²SCAN+rVV10 relaxation in VASP, 10 runs (3 to 4 atoms): 62 to 598 s each on 8 vCPUs (AMD EPYC, Intel Xeon).", "r²SCAN+rVV10 relaxation in VASP, 10 runs (4 to 7 atoms): 334 to 1,496 s each on 16 vCPUs (AMD EPYC, Intel Xeon).", "r²SCAN+rVV10 single point and bands in VASP, 2 runs (7 atoms): 268 to 274 s each on 32 vCPUs (AMD EPYC, Intel Xeon).", "r²SCAN+rVV10 single points in VASP, 2 runs (7 atoms): 695 to 1,232 s each on 16 vCPUs (AMD EPYC).", "rev-vdW-DF2 relaxation in VASP, 13 runs (3 to 7 atoms): 61 to 552 s each on 8 vCPUs (AMD EPYC, Intel Xeon).", "rev-vdW-DF2 relaxation in VASP, 5 runs (7 atoms): 287 to 382 s each on 16 vCPUs (AMD EPYC).", "rev-vdW-DF2 single point and bands in VASP, 2 runs (7 atoms): 131 to 190 s each on 16 vCPUs (AMD EPYC, Intel Xeon).", "rev-vdW-DF2 single point and bands with spin–orbit coupling in VASP, 2 runs (7 atoms): 539 to 547 s each on 32 vCPUs (AMD EPYC).", "rev-vdW-DF2 single points in VASP, 2 runs (7 atoms): 427 to 578 s each on 8 vCPUs (AMD EPYC, Intel Xeon).", "optB86b-vdW relaxation in VASP, 13 runs (3 to 7 atoms): 48 to 411 s each on 8 vCPUs (AMD EPYC, Intel Xeon).", "optB86b-vdW relaxation in VASP, 5 runs (7 atoms): 252 to 509 s each on 16 vCPUs (AMD EPYC).", "optB86b-vdW single point and bands in VASP, 2 runs (7 atoms): 111 to 162 s each on 16 vCPUs (AMD EPYC, Intel Xeon).", "optB86b-vdW single points in VASP, 2 runs (7 atoms): 523 to 882 s each on 8 vCPUs (AMD EPYC).", "LDA relaxation in VASP, 13 runs (3 to 7 atoms): 22 to 221 s each on 8 vCPUs (AMD EPYC, Intel Xeon).", "LDA relaxation in VASP, 5 runs (7 atoms): 217 to 386 s each on 16 vCPUs (AMD EPYC, Intel Xeon).", "LDA single point and bands in VASP, 2 runs (7 atoms): 118 to 140 s each on 16 vCPUs (AMD EPYC).", "LDA single points in VASP, 2 runs (7 atoms): 364 to 442 s each on 8 vCPUs (AMD EPYC).", "HSE06-D3(BJ) single point in VASP, 4 runs (7 atoms): 1,272 to 4,267 s each on 32 vCPUs (AMD EPYC, Intel Xeon).", "r²SCAN+rVV10 single points with spin in VASP, 2 runs (7 atoms): 785 to 930 s each on 16 vCPUs (Intel Xeon).", "r²SCAN+rVV10 single points of the layers, together and alone, in VASP, 2 runs (7 atoms): 297 to 398 s each on 16 vCPUs (AMD EPYC, Intel Xeon).", "r²SCAN+rVV10 relaxation in VASP (7 atoms): 684 s on 32 vCPUs (AMD EPYC)."]}